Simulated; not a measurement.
{"formula": "GdAlO3", "space_group": "Pnma", "property": "the elastic constants, and the bulk, shear and Young's moduli", "method": {"name": "small strains, starting from the crystal as relaxed in PBE+D3", "program": "our DFT code", "run_in": "PBE+D3", "as_run": ["Our DFT code strained the relaxed crystal, in PBE+D3."], "in_general": "The cell is strained slightly along each independent direction, its atoms are relaxed, and the elastic constants are read from the stresses, in the ground state's own method and magnetic order. The moduli are Hill's means for a dense polycrystal at 0 K. They say how a perfect crystal gives at first, and nothing of when it yields or breaks. Our DFT code, VASP or ABINIT gives the forces and stresses, and our own scripts fit the constants to them. Outside our DFT code they also relax the atoms, and they correct VASP's stress for its cutoff."}, "notes": ["Our DFT code strained the relaxed crystal, in PBE+D3."], "values": {"bulk_modulus_in_GPa": 192, "shear_modulus_in_GPa": 114, "Young's_modulus_in_GPa": 286}, "structure": {"cell": {"a": 5.321, "b": 7.453, "c": 5.248}, "sites": [["Gd", "4c", 0.042, 0.25, 0.4906], ["Al", "4a", 0, 0, 0], ["O", "4c", 0.484, 0.25, 0.5763], ["O", "8d", 0.2126, 0.5404, 0.713]], "relaxed_in": "PBE+D3", "starting_structure": "a measured one from the Crystallography Open Database"}, "notes_on_the_results": {"notes": ["Elastic constants in GPa (atoms relaxed under strains of about 1%, x along a and y in the plane of a and b): C₁₁ = 286, C₁₂ = 119, C₁₃ = 118, C₂₂ = 326, C₂₃ = 142, C₃₃ = 367, C₄₄ = 136, C₅₅ = 96.6, C₆₆ = 150.", "A polycrystal, by Hill's mean: bulk modulus 192 GPa, shear modulus 114 GPa, Young's modulus 286 GPa, Poisson's ratio 0.25."]}, "run_times": {"this_calculation": ["Our DFT code, PBE+D3 relaxation in a fixed cell for the elastic constants, 7 runs (20 atoms, 96 k-points, spin-polarised): from 23 s (4 steps) to 2.5 min (5 steps) on 16 vCPUs, summing to 7.0 min."]}}